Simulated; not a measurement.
{"formula": "U2Ni3CuSi4", "space_group": "P-4m2", "property": "orbital make-up of the electronic states", "method": {"name": "r²SCAN, with Löwdin's projections of the states", "program": "our DFT code", "known_error": "In our tests on 61 crystals, our DFT code and VASP agreed within 0.05 eV on a centre and 1 point on a share nine times in ten, but another choice of orbitals often changes a share by 10 to 60% of itself, and typically moves a centre by 0.1 eV, or by 0.3 for an early metal's d and 0.7 for a metal's p."}, "notes": ["Our DFT code projects the states on free atoms' orbitals, made orthogonal by Löwdin's method, and our own script averages over energy, so counts and shares are approximate.", "A shell's centre is the mean energy of the middle 80% of its filled states, over all its element's atoms, and its marks are the means around their 10% and 90% points. Its count includes its share of the bonds, so a formally empty shell has one too.", "Energies are from the Fermi level, and states are counted down to −12 eV, or −17 for U 6d and Si 3p. A shell may have gaps between its marks, so its centre is a mean and needn't be a level. Weight in a distant band can pull a mark far out, and the centre too.", "In reality the 5f states of U are much changed by spin–orbit coupling and by correlation, which are left out, so their figures are only a rough guide.", "Densities of states are of both spins, and are converged to about 5%, except beside narrow peaks and in dips. Those at the Fermi level are averaged over about 0.1 eV, so beside a steep edge they take in its tail.", "The rest of the states lies in shells that aren't named, such as most elements' outer s, or in no orbital, as between the atoms. Most metals' empty p shells aren't projected on, so their neighbours' counts and shares take in part of that weight.", "The d shell of U is wide enough to take in part of the neighbours' states, so its weight in the filled states and at the Fermi level can be too high.", "The remaining notes are on the crystal's structure and ground state.", "A partly filled 5f shell has several states in r²SCAN, and a calculation can end in one that is up to 0.1 eV per atom above the lowest, with another gap and another ranking of the magnetic orders. In our tests, r²SCAN's volumes for metals with moments on uranium ran from 4% too small to 7% too large.", "DFT can miss strong correlation in the 5f bands of uranium, so the real states at the Fermi level may be quite different.", "r²SCAN can give a metal moments that are too large, or that the real one lacks, and can choose the wrong order."], "caution": "The crystal's structure or ground state is in some doubt; see the notes after the results.", "values": {"filled_shells": {"U 6d": {"electrons_per_atom": 3.0, "centre_eV": -3.43, "lower_mark_eV": -8.6, "upper_mark_eV": -0.7}, "U 5f": {"electrons_per_atom": 2.9, "centre_eV": -0.76, "lower_mark_eV": -2.8, "upper_mark_eV": -0.2}, "Ni 3d": {"electrons_per_atom": 8.8, "centre_eV": -2.55, "lower_mark_eV": -4.1, "upper_mark_eV": -1.2}, "Cu 3d": {"electrons_per_atom": 9.6, "centre_eV": -3.92, "lower_mark_eV": -4.9, "upper_mark_eV": -2.5}, "Si 3p": {"electrons_per_atom": 2.9, "centre_eV": -3.57, "lower_mark_eV": -6.6, "upper_mark_eV": -0.9}}, "states_at_the_fermi_level_per_eV_per_atom": 0.59, "mean_states_per_eV_per_atom_in_ranges_from_the_fermi_level": {"−1.5 to 0 eV": 0.91, "−0.3 to 0 eV": 0.62, "0 to 0.3 eV": 0.56, "0 to 1.5 eV": 0.88}, "shares_at_the_fermi_level_percent": {"U 5f": 45, "Ni 3d": 19, "U 6d": 16, "Si 3p": 13, "Cu 3d": 2, "the rest": 5}, "states_at_the_fermi_level_per_eV_per_atom_of_its_element": {"U 6d": 0.48, "U 5f": 1.33, "Ni 3d": 0.38, "Cu 3d": 0.12, "Si 3p": 0.19}}, "structure": {"cell": {"a": 4.034, "c": 9.257}, "sites": [["U", "2g", 0, 0.5, 0.2506], ["Ni", "1a", 0, 0, 0], ["Ni", "2g", 0, 0.5, 0.6196], ["Cu", "1b", 0.5, 0.5, 0], ["Si", "1c", 0.5, 0.5, 0.5], ["Si", "1d", 0, 0, 0.5], ["Si", "2g", 0, 0.5, 0.8661]], "relaxed_in": "r²SCAN", "starting_structure": "a calculated one from the Alexandria database"}, "ground_state": {"method": "r²SCAN", "program": "our DFT code", "energy_above_hull_meV_per_atom": 1, "magnetic_order": "antiferromagnetic"}, "notes_on_the_results": {"notes": ["Within 1.5 eV of the Fermi level the density of states, per eV and atom and averaged over about 0.1 eV, is highest (1.44) at +1.40 eV. Within 1.5 eV of the Fermi level it is lowest (0.52) at +0.45 eV.", "The remaining notes are on the crystal's structure and ground state.", "The ground state's moments on uranium are the spins alone, without the orbital moments that spin–orbit coupling brings. The real moments on uranium, and their order, may be quite different, and in many such metals they vanish."]}, "run_times": {"this_property": ["Our DFT code, r²SCAN single point with density of states (20 atoms, 144 k-points, 1,008-point k-mesh for the density of states, spin-polarised): 3.9 min on 16 vCPUs (AMD EPYC)."]}}